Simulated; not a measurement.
{"formula": "C18H8F2S2", "space_group": "P2_1/c", "property": "orbital make-up of the electronic states", "method": {"name": "r²SCAN+rVV10, with Löwdin's projections of the states", "program": "our DFT code", "known_error": "In our tests on 61 crystals, our DFT code and VASP agreed within 0.05 eV on a centre and 1 point on a share nine times in ten, but another choice of orbitals often changes a share by 10 to 60% of itself, and typically moves a centre by 0.1 eV, or by 0.3 for an early metal's d and 0.7 for a metal's p."}, "notes": ["Our DFT code projects the states on free atoms' orbitals, made orthogonal by Löwdin's method, and our own script averages over energy, so counts and shares are approximate.", "A shell's centre is the mean energy of the middle 80% of its filled states, over all its element's atoms, and its marks are the means around their 10% and 90% points. Its count includes its share of the bonds, so a formally empty shell has one too.", "What a shell has below the lowest energy that is counted, as in the 2s bands of N, O and F, is left out, so its count can be short.", "Energies are from the valence-band top, and states are counted down to −12 eV. A shell may have gaps between its marks, so its centre is a mean and needn't be a level. Weight in a distant band can pull a mark far out, and the centre too.", "The shares of the highest filled and the lowest empty state are means over any states that are degenerate with them. Those within 0.3 eV can differ, since a flatter band nearby can outweigh that state.", "The rest of the states lies in shells that aren't named, such as most elements' outer s, or in no orbital, as between the atoms.", "The remaining notes are on the crystal's structure and ground state.", "In a crystal of molecules, the gap in r²SCAN+rVV10 was typically 35 to 45% narrower than by G₀W₀ in our tests."], "values": {"filled_shells": {"C 2p": {"electrons_per_atom": 2.7, "centre_eV": -5.25, "lower_mark_eV": -9.7, "upper_mark_eV": -1.3}, "H 1s": {"electrons_per_atom": 0.7, "centre_eV": -6.17, "lower_mark_eV": -10.0, "upper_mark_eV": -3.6}, "S 3p": {"electrons_per_atom": 3.8, "centre_eV": -3.89, "lower_mark_eV": -7.4, "upper_mark_eV": -0.6}, "F 2p": {"electrons_per_atom": 5.2, "centre_eV": -6.74, "lower_mark_eV": -9.8, "upper_mark_eV": -4.0}}, "shares_within_0.3_eV_of_the_valence_band_top_percent": {"C 2p": 61, "S 3p": 33, "F 2p": 5, "the rest": 1}, "shares_within_0.3_eV_of_the_conduction_band_bottom_percent": {"C 2p": 91, "S 3p": 3, "F 2p": 1, "the rest": 4}, "shares_of_the_highest_filled_state_percent": {"C 2p": 55, "S 3p": 40, "F 2p": 4, "the rest": 1}, "shares_of_the_lowest_empty_state_percent": {"C 2p": 92, "S 3p": 3, "F 2p": 1, "the rest": 4}}, "structure": {"cell": {"a": 7.718, "b": 3.834, "c": 21.45, "beta": 92.35}, "sites": [["C", "4e", 0.0619, 0.0988, 0.4432], ["C", "4e", 0.0948, 0.6113, 0.646], ["C", "4e", 0.1138, 0.6666, 0.0441], ["C", "4e", 0.1552, 0.041, 0.2015], ["C", "4e", 0.1717, 0.5639, 0.9865], ["C", "4e", 0.2046, 0.6647, 0.5959], ["C", "4e", 0.3271, 0.1467, 0.2067], ["C", "4e", 0.3773, 0.5546, 0.602], ["C", "4e", 0.4366, 0.1025, 0.157], ["H", "4e", 0.0701, 0.0761, 0.2399], ["H", "4e", 0.3763, 0.2668, 0.2496], ["H", "4e", 0.4635, 0.5923, 0.564], ["H", "4e", 0.4303, 0.6926, 0.3386], ["S", "4e", 0.1167, 0.2417, 0.3697], ["F", "4e", 0.3373, 0.6225, 0.972]], "relaxed_in": "r²SCAN+rVV10", "starting_structure": "a measured one from the Crystallography Open Database"}, "ground_state": {"method": "r²SCAN+rVV10", "program": "our DFT code", "energy_above_hull_meV_per_atom": 198, "magnetic_order": "none"}, "run_times": {"this_property": ["Our DFT code, r²SCAN+rVV10 single point with density of states (60 atoms, 84 k-points, 360-point k-mesh for the density of states): 2.3 min on 16 vCPUs (Intel Xeon)."]}}